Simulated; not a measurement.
{"subject": "A step of wet etching: the Si–O bond of Si(OH)₃–OSiH₃, attacked in water by H₃PO₄, with no further water molecules", "context": "The cluster is a free molecule that stands for one site of SiO₂, with no lattice to hold it. The etchant is met in hot phosphoric acid. Clusters and etchants are crossed systematically, so this needn't be a workable etch, and one step's rate isn't a film's etch rate.", "cluster_smiles": "O[Si:1](O)(O)[O:2][SiH3]", "etchant_smiles": "[OH:3]P(O)(O)=O", "numbered_atoms": "1 is the centre, 2 leaves it, and 3 or an atom like it attacks. Protons on N, O, S and halogens are free to move, so the names are of the starting forms.", "total_charge": 0, "method": {"search": "A learned potential (OrbMol-v2), with a correction for the solvent that we fitted to DFT, searched at random for the complexes, intermediates and saddles, with protons passing directly or by way of the other molecules. It kept only paths on which the named etchant breaks the named bond, though a water may bind the centre too, and which leave the cluster's other bonds whole. So an attack by another of the molecules, on another bond or on a capping group may be faster. Most of that search ran on a quicker network that we taught to copy the potential, which then refined the lowest. All structures are closed shells, so no path by way of radicals, or of the solid's own electrons and holes, was searched.", "structures_and_vibrations": "B3LYP-D4 in PySCF, in a C-PCM continuum of water with SMD's radii (but at least 2 Å for metals), then converged the lowest candidates, followed each saddle downhill to both its ends by relaxations in short steps, and gave the vibrations, by differences of its forces. Its basis is def2-SVP on H to F, and def2-TZVP on heavier atoms without the main groups' f functions, with diffuse functions on N, chalcogens and halogens. Every structure, vibration and energy here is from DFT or beyond. ", "energies": "Final energies are single points by PySCF, in the def2-TZVPD basis with density fitting, in SMD's continuum of water at 25 °C, with SMD18's radii for Br and I and at least 2 Å for each metal. Elements past Kr have def2's scalar-relativistic core potentials, and there is no other relativity, no spin–orbit coupling and no counterpoise correction. The second continuum is C-PCM, with 1.2 times the van der Waals radii (1.32 Å for H, and at least 2.4 Å for metals) and no surface tensions. The values in a vacuum are on the same structures. There most ions with two or more negative charges don't bind their last electrons, which only the basis holds in. CCSD(T) is a composite estimate of its basis limit in a vacuum, with ωB97M-V's solvation energy added: Hartree–Fock in quadruple zeta, MP2's correlation extrapolated from triple and quadruple zeta (both by PySCF), and Psi4's DLPNO-CCSD(T) less its local MP2 in triple zeta, with its normal cut-offs, but for a tight one on pairs and looser ones on triples. The bases are jun-cc-pV(n+d)Z for H, B to F and Al to Cl, cc-pwCVnZ for the d block, and aug-cc-pwCVnZ less its highest diffuse shell for the heavier p block, with core potentials from Cu on. The d block's outer cores and the heavier p block's d shells are correlated, and other cores are frozen. On 14 small reactions of ours, the local approximation was 0.014 eV (0.6% of their mean size) from canonical CCSD(T) on average, and at most 0.04 eV (3%), and bound every complex a little too weakly.", "charges_and_bond_orders": "Charges, Wiberg's bond orders (both in intrinsic atomic orbitals) and frontier levels are ωB97M-V's in SMD. Atoms are numbered by their lines in that point's own structure, and angles are in degrees.", "free_energies": "A free energy adds to each method's energy the zero-point and thermal terms of a rigid rotor and harmonic oscillator, with Grimme's free-rotor entropy for soft modes, at 1 mol/L. Each state is the lowest arrangement that was found for it, with no symmetry number or entropy of conformers, so values are for one bond. Changes of conformer and of hydrogen bonds, the moves of protons away from an intermediate's centre or within the reactants' and products' complexes, and a metal's uptake of water are all taken to be fast.", "barriers_and_rates": "The barrier is the largest rise in free energy along the path, from the separate reactants, their complex, or any intermediate that is reached before that rise's top. B3LYP-D4, with estimated thermal terms, judges which minima off the path are so reached. But where such a minimum seemed deep enough to raise the barrier, and its way in lay within about 30 kJ/mol of that top, ωB97M-V at 25 °C settles it for all methods. Every method's barrier is along the path that is lowest by ωB97M-V, which needn't be its own lowest. Rates are Eyring's, with no tunnelling or recrossing. The continuum is that of pure water at 25 °C at every temperature, which is a rough stand-in for a hot or concentrated bath, and its own entropy is counted in the energy. Bringing molecules together costs a gas's entropy here, so a barrier from the separate reactants probably grows too fast with temperature, by roughly 15 kJ/mol in 100 K, and these rates give no reliable activation energy."}, "known_errors": "These calculations missed their check against measurements, in every method. On 31 measured rates of molecules in water, ωB97M-V's barriers are 13 kJ/mol (17%) off on average, which is over a hundredfold in rate. It orders 49 of 53 clearly different pairs of molecules' rates rightly, but its differences are about as far off as the measured ones are large. Against 19 etch rates of Si, Ge and their compounds, each taken as one site's barrier, it's 27 kJ/mol (30%) off, and orders only 16 of 21 clear pairs rightly, so it doesn't predict selectivities. Its 22 activation energies are 30 kJ/mol (51%) too low on average. No molecule tested an oxidation, fluoride's attack on Si, or any bond of Si or Ge but Si–O, and nothing tested HfO₂, ZrO₂, a low-k film or any III–V compound but AlN. For Si–O bonds, ωB97M-V's barriers are 13 kJ/mol (19%) too high on average for four methylsiloxanes with H₃O⁺ and OH⁻, but 30 (30%) too low against six etch rates of silica. In our own tests, three new searches in place of the one, with an earlier and less thorough way of following them up, moved 102 barriers by 4 kJ/mol (6%) on average, 13 of them by over 10, and by at most 26. Converging and vibrating the structures again in a triple-zeta basis on every atom moved 21 smaller cases' barriers by 1.2 kJ/mol (1.4%) on average, and by at most 4. The forces leave out the grid's response. Adding it, on a finer grid, moved 34 structures' free energies by 0.3 kJ/mol on average (0.4% of a typical barrier), and by at most 3.", "separate_reactants": {"about": "The zero of every level is the cluster alone at 1 mol/L, and the etchant together with its waters at 1 mol/L, each in the continuum.", "cluster": {"centre": "Si2", "centre's_charge": 1.97, "centre's_neighbours": [{"atoms": "Si2–O5", "group": "O(Si), which leaves", "length_ang": 1.618, "bond_order": 0.72, "charge": -1.03, "hydrogen_bonds_accepted": 0}, {"atoms": "Si2–O1", "group": "OH", "length_ang": 1.633, "bond_order": 0.75, "charge": -0.91, "hydrogen_bonds_accepted": 0, "angle_from_the_leaving_atom": 112}, {"atoms": "Si2–O3", "group": "OH", "length_ang": 1.638, "bond_order": 0.75, "charge": -0.92, "hydrogen_bonds_accepted": 0, "angle_from_the_leaving_atom": 105}, {"atoms": "Si2–O4", "group": "OH", "length_ang": 1.633, "bond_order": 0.75, "charge": -0.91, "hydrogen_bonds_accepted": 0, "angle_from_the_leaving_atom": 112}], "highest_filled_eV": -11.136, "lowest_empty_eV": 0.59}, "etchant_with_its_waters": {"molecules": "H₃PO₄", "highest_filled_eV": -11.412}}, "mechanism": "associative: the centre takes a new group, and the bond breaks afterwards", "lowest_path_found": [{"point": "the reactants' complex", "molecules": "Si₂H₆O₄ + H₃PO₄", "free_energy_at_25_C_kJ_per_mol": {"ωB97M-V": 14.6, "PBE0-D3(BJ)": 9.2, "r²SCAN-D4": 10.2, "LC-ωPBE-D3(BJ)": 13.0, "CCSD(T)": 14.9, "ωB97M-V in C-PCM": 14.0}, "energy_without_thermal_terms_by_ωB97M-V_kJ_per_mol": -42.7, "centre": "Si2", "centre's_charge": 1.97, "centre's_neighbours": [{"atoms": "Si2–O5", "group": "O(Si), which leaves", "length_ang": 1.608, "bond_order": 0.75, "charge": -1.01, "hydrogen_bonds_accepted": 0}, {"atoms": "Si2–O1", "group": "OH", "length_ang": 1.644, "bond_order": 0.71, "charge": -0.87, "hydrogen_bonds_accepted": 1, "angle_from_the_leaving_atom": 112}, {"atoms": "Si2–O3", "group": "OH", "length_ang": 1.626, "bond_order": 0.78, "charge": -0.9, "hydrogen_bonds_accepted": 0, "angle_from_the_leaving_atom": 105}, {"atoms": "Si2–O4", "group": "OH", "length_ang": 1.645, "bond_order": 0.71, "charge": -0.87, "hydrogen_bonds_accepted": 1, "angle_from_the_leaving_atom": 112}]}, {"point": "saddle 1", "what": "Between the two ends of its descents, Si2–O11 forms and H18 moves from O7 to O5.", "unstable_mode_per_cm": "254i", "that_mode_mostly_changes": ["O7–H18", "O5–H18"], "free_energy_at_25_C_kJ_per_mol": {"ωB97M-V": 78.6, "PBE0-D3(BJ)": 74.7, "r²SCAN-D4": 72.5, "LC-ωPBE-D3(BJ)": 74.5, "CCSD(T)": 85.0, "ωB97M-V in C-PCM": 76.1}, "energy_without_thermal_terms_by_ωB97M-V_kJ_per_mol": 19.0, "centre": "Si2", "centre's_charge": 1.89, "centre's_neighbours": [{"atoms": "Si2–O5", "group": "OH(Si), which leaves", "length_ang": 1.765, "bond_order": 0.51, "charge": -0.87, "hydrogen_bonds_accepted": 0}, {"atoms": "Si2–O1", "group": "OH", "length_ang": 1.716, "bond_order": 0.61, "charge": -0.93, "hydrogen_bonds_accepted": 0, "angle_from_the_leaving_atom": 88}, {"atoms": "Si2–O3", "group": "OH", "length_ang": 1.659, "bond_order": 0.73, "charge": -0.91, "hydrogen_bonds_accepted": 0, "angle_from_the_leaving_atom": 114}, {"atoms": "Si2–O4", "group": "OH", "length_ang": 1.659, "bond_order": 0.74, "charge": -0.91, "hydrogen_bonds_accepted": 0, "angle_from_the_leaving_atom": 120}, {"atoms": "Si2–O11", "group": "O(P)", "length_ang": 1.861, "bond_order": 0.45, "charge": -0.97, "hydrogen_bonds_accepted": 0, "angle_from_the_leaving_atom": 87}], "other_changing_bonds": [{"atoms": "O5–H18", "length_ang": 1.124, "bond_order": 0.49}, {"atoms": "O7–H18", "length_ang": 1.316, "bond_order": 0.32}]}, {"point": "intermediate 1", "what": "an adduct", "molecules": "Si₂H₉PO₈", "free_energy_at_25_C_kJ_per_mol": {"ωB97M-V": 57.2, "PBE0-D3(BJ)": 60.5, "r²SCAN-D4": 59.4, "LC-ωPBE-D3(BJ)": 57.6, "CCSD(T)": 61.6, "ωB97M-V in C-PCM": 57.0}, "energy_without_thermal_terms_by_ωB97M-V_kJ_per_mol": -4.9, "centre": "Si2", "centre's_charge": 1.9, "centre's_neighbours": [{"atoms": "Si2–O5", "group": "OH(Si), which leaves", "length_ang": 2.014, "bond_order": 0.31, "charge": -0.81, "hydrogen_bonds_accepted": 0}, {"atoms": "Si2–O1", "group": "OH", "length_ang": 1.648, "bond_order": 0.72, "charge": -0.89, "hydrogen_bonds_accepted": 0, "angle_from_the_leaving_atom": 81}, {"atoms": "Si2–O3", "group": "OH", "length_ang": 1.645, "bond_order": 0.74, "charge": -0.91, "hydrogen_bonds_accepted": 0, "angle_from_the_leaving_atom": 84}, {"atoms": "Si2–O4", "group": "OH", "length_ang": 1.659, "bond_order": 0.71, "charge": -0.88, "hydrogen_bonds_accepted": 1, "angle_from_the_leaving_atom": 88}, {"atoms": "Si2–O7", "group": "O(P)", "length_ang": 1.747, "bond_order": 0.55, "charge": -0.98, "hydrogen_bonds_accepted": 0, "angle_from_the_leaving_atom": 179}]}, {"point": "saddle 2", "what": "Between the two ends of its descents, Si2–O5 breaks.", "unstable_mode_per_cm": "98i", "that_mode_mostly_changes": ["Si2–O5"], "free_energy_at_25_C_kJ_per_mol": {"ωB97M-V": 56.3, "PBE0-D3(BJ)": 59.9, "r²SCAN-D4": 58.3, "LC-ωPBE-D3(BJ)": 58.8, "CCSD(T)": 61.1, "ωB97M-V in C-PCM": 54.3}, "energy_without_thermal_terms_by_ωB97M-V_kJ_per_mol": -1.4, "note": "By ωB97M-V, with the thermal terms, it lies under a neighbouring minimum, and so is no barrier from that side.", "centre": "Si2", "centre's_charge": 1.92, "centre's_neighbours": [{"atoms": "Si2–O5", "group": "OH(Si), which leaves", "length_ang": 2.321, "bond_order": 0.18, "charge": -0.85, "hydrogen_bonds_accepted": 0}, {"atoms": "Si2–O1", "group": "OH", "length_ang": 1.636, "bond_order": 0.75, "charge": -0.89, "hydrogen_bonds_accepted": 0, "angle_from_the_leaving_atom": 79}, {"atoms": "Si2–O3", "group": "OH", "length_ang": 1.634, "bond_order": 0.76, "charge": -0.91, "hydrogen_bonds_accepted": 0, "angle_from_the_leaving_atom": 80}, {"atoms": "Si2–O4", "group": "OH", "length_ang": 1.645, "bond_order": 0.73, "charge": -0.89, "hydrogen_bonds_accepted": 1, "angle_from_the_leaving_atom": 82}, {"atoms": "Si2–O7", "group": "O(P)", "length_ang": 1.705, "bond_order": 0.59, "charge": -0.98, "hydrogen_bonds_accepted": 0, "angle_from_the_leaving_atom": 178}]}, {"point": "the products' complex", "molecules": "SiH₅PO₇ + SiH₄O", "free_energy_at_25_C_kJ_per_mol": {"ωB97M-V": 26.3, "PBE0-D3(BJ)": 19.3, "r²SCAN-D4": 21.2, "LC-ωPBE-D3(BJ)": 23.9, "CCSD(T)": 27.7, "ωB97M-V in C-PCM": 28.6}, "energy_without_thermal_terms_by_ωB97M-V_kJ_per_mol": -26.5, "centre": "Si2", "centre's_charge": 1.99, "centre's_neighbours": [{"atoms": "Si2–O5", "group": "OH(Si), which leaves", "length_ang": 3.778, "bond_order": 0, "charge": -0.87, "hydrogen_bonds_accepted": 1}, {"atoms": "Si2–O1", "group": "OH", "length_ang": 1.617, "bond_order": 0.78, "charge": -0.91, "hydrogen_bonds_accepted": 0}, {"atoms": "Si2–O3", "group": "OH", "length_ang": 1.623, "bond_order": 0.78, "charge": -0.91, "hydrogen_bonds_accepted": 0}, {"atoms": "Si2–O4", "group": "OH", "length_ang": 1.635, "bond_order": 0.73, "charge": -0.88, "hydrogen_bonds_accepted": 1}, {"atoms": "Si2–O11", "group": "O(P)", "length_ang": 1.646, "bond_order": 0.66, "charge": -0.98, "hydrogen_bonds_accepted": 0}]}], "barrier": {"at_25_C_kJ_per_mol": {"ωB97M-V": 78.6, "PBE0-D3(BJ)": 74.7, "r²SCAN-D4": 72.5, "LC-ωPBE-D3(BJ)": 74.5, "CCSD(T)": 85.0, "ωB97M-V in C-PCM": 76.1}, "range_over_the_methods_kJ_per_mol": 12.5, "that_range_as_percent_of_ωB97M-V's_barrier": 16, "by_ωB97M-V_it_runs": "from the separate reactants to saddle 1", "its_parts_by_ωB97M-V_kJ_per_mol": {"energy_in_a_vacuum": -25.9, "the_continuum": 44.8, "zero_point_energy": 4.1, "thermal_enthalpy": -3.6, "minus_T_times_entropy": 59.1}, "the_same_rise_by_the_structures'_B3LYP-D4_kJ_per_mol": 84.2}, "rates": [{"celsius": 25, "barrier_by_ωB97M-V_kJ_per_mol": 78.6, "log10_of_the_rate_per_second_with_1_mol_per_L_of_etchant": {"ωB97M-V": -1.0, "PBE0-D3(BJ)": -0.3, "r²SCAN-D4": 0.1, "LC-ωPBE-D3(BJ)": -0.3, "CCSD(T)": -2.1, "ωB97M-V in C-PCM": -0.5}, "log10_of_the_dilute_rate_constant_from_the_separate_reactants_by_ωB97M-V_L_per_mol_s": -1.0}, {"celsius": 80, "barrier_by_ωB97M-V_kJ_per_mol": 89.5, "log10_of_the_rate_per_second_with_1_mol_per_L_of_etchant": {"ωB97M-V": -0.4, "PBE0-D3(BJ)": 0.2, "r²SCAN-D4": 0.5, "LC-ωPBE-D3(BJ)": 0.2, "CCSD(T)": -1.3, "ωB97M-V in C-PCM": 0.0}}, {"celsius": 160, "barrier_by_ωB97M-V_kJ_per_mol": 105.3, "log10_of_the_rate_per_second_with_1_mol_per_L_of_etchant": {"ωB97M-V": 0.3, "PBE0-D3(BJ)": 0.7, "r²SCAN-D4": 1.0, "LC-ωPBE-D3(BJ)": 0.7, "CCSD(T)": -0.5, "ωB97M-V in C-PCM": 0.6}}], "net_reaction": {"about": "That bond's reaction with the neutral reagent, between separate molecules in the continuum with no explicit water, each at 1 mol/L but for water, which is pure. Against eight measured equilibria, ωB97M-V's net reactions are 28 kJ/mol (109%) too favourable for the four in which HF replaces a borate's OH, and 6 (47%) off on average for the rest.", "smiles": "O=P(O)(O)O + O[Si](O)(O)O[SiH3] >> O=P(O)(O)O[Si](O)(O)O + O[SiH3]", "free_energy_at_25_C_kJ_per_mol": {"ωB97M-V": 12.1, "PBE0-D3(BJ)": 12.0, "r²SCAN-D4": 12.3, "LC-ωPBE-D3(BJ)": 12.2, "CCSD(T)": 12.9, "ωB97M-V in C-PCM": 11.0}, "energy_without_thermal_terms_by_ωB97M-V_kJ_per_mol": 6.0}, "other_saddles_or_held_points": {"about": "These are the structures' own B3LYP-D4 energies, with no thermal terms, above the reactants' complex. None is on the paths above.", "list": [{"between": ["the reactants' complex", "an adduct"], "is_a_saddle": true, "energy_kJ_per_mol": 61.3, "changing_bonds_ang": ["Si–O 2.14"]}, {"between": ["intermediate 1", "an adduct"], "is_a_saddle": true, "energy_kJ_per_mol": 88.9, "changing_bonds_ang": ["O–H 1.12", "O–H 1.32"]}, {"between": ["the reactants' complex", "the products' complex"], "is_a_saddle": true, "energy_kJ_per_mol": 94.6, "changing_bonds_ang": ["Si–O 1.93", "Si–O 1.75", "O–H 1.59"]}]}, "starts_in_the_search": 10637, "series": ["Si–OSiH₃, with OH or F on the centre, in which what changes is the number of F groups on the centre", "Si–OSiH₃, with OH or OSiH₃ on the centre, in which what changes is the number of OSiH₃ groups on the centre", "Si(OH)₂–OSiH₃, with OH or O⁻ on the centre, in which what changes is the number of O⁻ groups on the centre", "Si(OH)₃ bound to another Si through O, in which what changes is the group that leaves", "Si–OSiH₃, with OH or CH₃ on the centre, in which what changes is the number of CH₃ groups on the centre", "Si–OSiH₃, with OH or H on the centre, in which what changes is the number of H groups on the centre", "Si–OSiH₃, with OH or NH₂ on the centre, in which what changes is the number of NH₂ groups on the centre", "Si(OH)₃ bound to SiH₃ through a bridge, in which what changes is the bridge", "Si(OH)₃–OSiH₃ with each etchant"], "structures_ang": {"the separate cluster": ["O -1.291 1.929 0.038", "Si -0.788 0.436 0.470", "O 0.247 0.451 1.739", "O -2.203 -0.311 0.795", "O 0.019 -0.307 -0.720", "Si 1.414 -0.958 -1.309", "H -0.630 2.605 -0.171", "H -0.037 0.858 2.571", "H -2.192 -1.245 1.052", "H 2.207 0.100 -1.977", "H 2.203 -1.549 -0.201", "H 1.050 -2.008 -2.287"], "the reactants' complex": ["O 0.962 1.550 -0.333", "Si 0.139 1.279 1.064", "O 0.245 2.515 2.115", "O 0.880 -0.089 1.598", "O -1.435 1.066 0.817", "Si -2.723 0.155 0.324", "O 1.928 -0.390 -1.918", "P 1.310 -1.779 -1.497", "O 1.692 -2.073 -0.003", "O -0.261 -1.551 -1.387", "O 1.747 -2.851 -2.406", "H 0.726 2.318 -0.877", "H 1.119 2.829 2.395", "H 0.644 -0.445 2.470", "H -2.801 0.169 -1.154", "H -2.572 -1.232 0.819", "H -3.940 0.768 0.899", "H 1.618 0.385 -1.371", "H 1.417 -1.371 0.653", "H -0.695 -1.253 -2.206"], "saddle 1": ["O -0.273 -2.368 0.951", "Si 0.293 -0.751 0.859", "O -0.520 -0.212 2.201", "O 1.889 -1.203 0.818", "O -0.607 -0.579 -0.650", "Si -1.447 -1.849 -1.432", "O -0.552 1.748 -1.311", "P 0.386 2.200 -0.218", "O 1.645 2.993 -0.738", "O -0.360 3.277 0.651", "O 0.852 1.007 0.607", "H 0.402 -3.055 0.866", "H -0.978 -0.925 2.670", "H 2.521 -0.477 0.714", "H -1.927 -1.175 -2.660", "H -2.596 -2.296 -0.626", "H -0.519 -2.936 -1.787", "H -0.669 0.459 -1.077", "H 2.309 2.462 -1.214", "H 0.152 3.679 1.376"], "intermediate 1": ["O 0.957 1.028 0.299", "Si 0.432 -0.488 -0.080", "O 1.517 -1.713 -0.255", "O -1.162 -0.864 0.184", "O 0.743 -0.762 1.891", "Si 1.080 0.453 3.046", "O 0.194 -0.226 -1.791", "P -0.966 0.283 -2.681", "O -1.114 1.794 -2.189", "O -2.275 -0.481 -2.216", "O -0.764 0.147 -4.135", "H 0.877 1.704 -0.390", "H 1.657 -2.002 -1.169", "H -1.467 -1.012 1.090", "H -0.006 1.446 2.995", "H 2.405 1.044 2.788", "H 1.078 -0.272 4.336", "H 0.830 -1.690 2.173", "H -1.799 2.311 -2.647", "H -2.217 -0.701 -1.251"], "saddle 2": ["O 1.039 1.008 0.270", "Si 0.428 -0.427 -0.222", "O 1.484 -1.672 -0.276", "O -1.135 -0.754 0.176", "O 0.728 -0.812 2.047", "Si 1.070 0.381 3.184", "O 0.163 -0.162 -1.885", "P -1.036 0.283 -2.773", "O -1.209 1.800 -2.324", "O -2.306 -0.507 -2.253", "O -0.850 0.093 -4.220", "H 0.989 1.744 -0.360", "H 1.652 -2.048 -1.154", "H -1.342 -0.946 1.102", "H 0.014 1.403 3.059", "H 2.411 0.963 2.960", "H 1.023 -0.260 4.519", "H 1.037 -1.716 2.221", "H -1.901 2.295 -2.797", "H -2.259 -0.669 -1.278"], "the products' complex": ["O 2.960 -1.912 -0.313", "Si 1.805 -0.871 0.130", "O 2.360 0.043 1.351", "O 0.450 -1.716 0.483", "O -1.954 -0.653 -0.187", "Si -3.006 -0.124 0.998", "O 1.242 2.066 -2.692", "P 0.558 1.343 -1.609", "O 0.308 2.180 -0.282", "O -0.869 0.856 -2.001", "O 1.364 0.066 -1.151", "H -1.352 0.279 -1.320", "H 1.824 0.772 1.701", "H 0.447 -2.357 1.211", "H -3.642 -1.283 1.668", "H -2.284 0.692 2.004", "H -4.018 0.692 0.296", "H 3.877 -1.619 -0.425", "H 1.073 2.690 0.039", "H -1.143 -1.145 0.096"]}, "run_times": ["search by a learned potential (OrbMol-v2) plus a model of solvation, 3 runs (12 to 20 atoms): 74 to 1,290 s each on 16 vCPUs (AMD EPYC).", "convergence of saddles, with the descents to their ends, by B3LYP-D4 in C-PCM water, in PySCF, 5 runs (20 atoms): 453 to 606 s each on 8 vCPUs (AMD EPYC, Intel Xeon).", "relaxation of the lowest candidates by B3LYP-D4 in C-PCM water, in PySCF, 4 runs (14 to 20 atoms): 173 to 460 s each on 8 vCPUs (AMD EPYC, Intel Xeon).", "vibrations by B3LYP-D4 in C-PCM water, in PySCF, 6 runs (14 to 20 atoms): 196 to 605 s each on 16 vCPUs (AMD EPYC, Intel Xeon).", "def2-TZVPD single points in PySCF, in four functionals in SMD water, and in ωB97M-V also in C-PCM and a vacuum, 11 runs (6 to 20 atoms): 39 to 733 s each on 4 vCPUs (AMD EPYC, Intel Xeon).", "relaxation of the lowest candidates by B3LYP-D4 in C-PCM water, in PySCF, 3 runs (6 to 12 atoms): 17 to 195 s each on 4 vCPUs (AMD EPYC).", "vibrations by B3LYP-D4 in C-PCM water, in PySCF, 3 runs (6 to 12 atoms): 21 to 177 s each on 4 vCPUs (AMD EPYC).", "search by a learned potential (OrbMol-v2) plus a model of solvation, 2 runs (6 to 8 atoms): 18 to 161 s each on 4 vCPUs (AMD EPYC)."]}